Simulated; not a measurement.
{"series": "The residual resistivity of amorphous Ti–C–N with Ti:C about 4:1", "what_changes": "the share of N", "about": "These values are gathered from the members' own records, and the series may have further members that aren't given here. A pair of members is compared in the methods that have both. The methods disagree on it if two put it in opposite orders, each by more than any stated margin, and it's otherwise too close to tell if one is within that margin. Signs are counted likewise. A percentage is null where the mean size is within the margin. Agreement between methods doesn't show that they're right.", "quantities": [{"quantity": "the residual resistivity, in µΩ·cm", "methods_and_checks": ["The Kubo–Greenwood formula on plane-wave DFT in VASP, with our own extrapolation from an added scattering rate η to none, in three glasses of about 140 atoms that a learned potential quenched, with their atoms at rest after relaxations by a learned potential and then PBEsol. The cells' scatter leaves a value unsure by several per cent or more, in all the methods alike, so close members' order is unsure. We haven't tested the size of the glass's cell, or the speed of its quench. This method missed its lab check on glasses. r²SCAN (or PBEsol, for one with moments) was off by a factor of 1.5 on average, where our limit for passing is 1.35, against the measured resistivities of 14 amorphous alloys of transition metals with Si, Al or N. It was too low for 12 of them, and sevenfold too low for the richest in Si. It also put two of Ti with Si in the wrong order, among three pairs that differ only in composition. All were of two elements, only one had N, and none had Cu, Ru, Rh, Ir, B, C, O or two transition metals."], "members": [{"member": "10.0 at.% N", "note": "A glass began to crystallise in its first quench, and was cooled again faster.", "r²SCAN": 214.0, "PBEsol": 194.0, "LDA": 189.0}, {"member": "25.0 at.% N", "note": "Up to 4 of a cell's light atoms ended within 1.6 Å of another, and so are bonded to each other. A glass began to crystallise in its first quench, and was cooled again faster. A relaxation stopped early, with forces of up to 0.43 eV/Å and pressures of up to 0.4 GPa.", "r²SCAN": 234.0, "PBEsol": 218.0, "LDA": 216.0}, {"member": "40.0 at.% N", "note": "Up to 14 of a cell's light atoms ended within 1.6 Å of another, and so are bonded to each other.", "r²SCAN": 294.0, "PBEsol": 279.0, "LDA": 278.0}], "agreement": {"margin": 10.0, "all methods": {"on_each_member's_sign": {"agree": 3, "disagree": 0}, "on_each_pair's_order": {"agree": 3, "disagree": 0}}, "PBEsol against r²SCAN": {"on_each_member's_sign": {"agree": 3, "disagree": 0}, "on_each_pair's_order": {"agree": 3, "disagree": 0}, "mean_difference": -17.0, "mean_absolute_difference_as_percent_of_the_mean_size": 6.9, "mean_absolute_difference_in_changes_between_members_as_percent_of_their_mean_size": 6.2}, "LDA against r²SCAN": {"on_each_member's_sign": {"agree": 3, "disagree": 0}, "on_each_pair's_order": {"agree": 3, "disagree": 0}, "mean_difference": -19.7, "mean_absolute_difference_as_percent_of_the_mean_size": 8.0, "mean_absolute_difference_in_changes_between_members_as_percent_of_their_mean_size": 11.2}}}]}